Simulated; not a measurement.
{"formula": "Rb2Sn2O3", "space_group": "R-3m", "property": "Seebeck coefficient against doping and temperature", "of": {"carriers": "holes"}, "method": {"name": "Boltzmann equation at a constant relaxation time, on HSE06's bands with spin–orbit coupling, as our own script fitted them to its levels and r²SCAN's", "program": "The DFT code and BoltzTraP2 26.3.1", "known_error": "In our only tests with gaps over 1 eV in r²SCAN, on three oxides and TiCoSb, whose gaps reach 2.2 eV, it fell short of all 14 measured coefficients, typically by a third."}, "notes": ["BoltzTraP2 interpolated the bands from 76 k-points that symmetry leaves distinct, and misses further points near the edges by about 1 meV.", "Each mass is that of one parabolic band with as many holes and the same conductivity or Seebeck coefficient.", "The values without an axis are for grains of all orientations side by side.", "While one sign of carrier conducts, the coefficient depends on how the relaxation time changes with energy, and not on its length. The second set of values has scattering in proportion to the density of states, which in doped crystals missed measurements by more, nearly always falling short, and sometimes had the wrong sign.", "The highest power factor is sought among the dopings of 10¹⁷ to 10²¹ per cm³ that give the coefficient the carriers' own sign, and leave the Fermi level within 0.5 eV of the gap.", "Doping only moves the Fermi level in the static crystal's bands, which is crude at 10²¹ per cm³. Phonon drag and polarons are left out, and whether the crystal can be so doped or so heated isn't calculated.", "The remaining notes are on the crystal's structure and ground state.", "The gap in r²SCAN is typically 20 to 30% too narrow, by our tests."], "caution": "Some of these results are doubtful; see the notes after them.", "values": {"net_doping_per_cm3": [1e+18, 1e+19, 1e+20, 1e+21], "seebeck_coefficient_microvolt_per_K": {"300 K": [320, 142, 41, null], "600 K": [413, 223, 80, null], "900 K": [472, 278, 116, null]}, "seebeck_coefficient_with_scattering_by_density_of_states_microvolt_per_K": {"300 K": [266, 98, 15, null], "600 K": [355, 167, 34, null], "900 K": [408, 215, 57, null]}, "seebeck_coefficient_by_axis_microvolt_per_K": {"a": {"300 K": [320, 142, 40, null], "600 K": [413, 223, 80, null], "900 K": [471, 277, 115, null]}, "c": {"300 K": [320, 143, 42, null], "600 K": [415, 225, 81, null], "900 K": [473, 280, 117, null]}}, "conductivity_over_relaxation_time_1e18_per_ohm_m_s": {"300 K": [0.1, 0.99, 7.8, null], "600 K": [0.094, 0.91, 7.5, null], "900 K": [0.085, 0.84, 7.1, null]}, "conductivity_over_relaxation_time_by_axis_1e18_per_ohm_m_s": {"a": {"300 K": [0.11, 1.1, 8.4, null], "600 K": [0.1, 1.0, 8.1, null], "900 K": [0.093, 0.91, 7.7, null]}, "c": {"300 K": [0.084, 0.81, 6.5, null], "600 K": [0.077, 0.75, 6.3, null], "900 K": [0.071, 0.69, 6.0, null]}}, "undoped_seebeck_coefficient_microvolt_per_K": {"900 K": 236}, "undoped_seebeck_coefficient_with_scattering_by_density_of_states_microvolt_per_K": {"900 K": 602}, "undoped_seebeck_coefficient_by_axis_microvolt_per_K": {"a": {"900 K": 233}, "c": {"900 K": 243}}, "undoped_conductivity_over_relaxation_time_1e18_per_ohm_m_s": {"900 K": 0.0001}, "undoped_conductivity_over_relaxation_time_by_axis_1e18_per_ohm_m_s": {"a": {"900 K": 0.00011}, "c": {"900 K": 8.3e-05}}, "undoped_carriers_of_each_sign_per_cm3": {"900 K": 740000000000000.0}, "fermi_level_below_the_valence_band_top_eV": {"300 K": [-0.03, 0.05, 0.26, null], "600 K": [-0.12, 0.01, 0.24, null], "900 K": [-0.23, -0.04, 0.22, null]}, "conductivity_mass_in_electron_masses": {"300 K": [0.27, 0.28, 0.36, null], "600 K": [0.3, 0.31, 0.38, null], "900 K": [0.33, 0.34, 0.4, null]}, "seebeck_mass_in_electron_masses": {"300 K": [0.26, 0.26, 0.29, null], "600 K": [0.27, 0.27, 0.3, null], "900 K": [0.28, 0.28, 0.31, null]}, "highest_power_factor_over_relaxation_time_1e10_W_per_m_K2_s": {"300 K": 2.0, "600 K": 5.4, "900 K": 9.6}, "doping_at_that_power_factor_per_cm3": {"300 K": 1e+19, "600 K": 3e+19, "900 K": 7e+19}, "seebeck_coefficient_at_that_power_factor_microvolt_per_K": {"300 K": 137, "600 K": 136, "900 K": 138}, "gap_of_these_bands_eV": 1.65}, "structure": {"cell": {"a": 6.111, "c": 15.128}, "sites": [["Rb", "3a", 0, 0, 0], ["Rb", "3b", 0, 0, 0.5], ["Sn", "6c", 0, 0, 0.2357], ["O", "9d", 0.5, 0, 0.5]], "relaxed_in": "r²SCAN", "starting_structure": "a measured one from the Crystallography Open Database"}, "ground_state": {"method": "r²SCAN", "program": "dft", "energy_above_hull_meV_per_atom": 0, "magnetic_order": "none"}, "notes_on_the_results": {"notes": ["The bands are r²SCAN's, corrected by a fit to HSE06's own levels at 44 k-points. Near the edges the fit misses a point that is left out of it by about 1 meV, on average.", "The bands have a gap of 1.65 eV, against a gap of 1.27 eV in r²SCAN with spin–orbit coupling.", "Within 0.3 eV of their top, the valence bands have maxima at Γ (one valley).", "The undoped values hang on the gap, and the coefficient above all on the assumption that electrons and holes have the same relaxation time. At 900 K they hold only for a perfect crystal, since a real one's defects can outnumber so few carriers. At 900 K the coefficient can be tens of μV/K off, since the sums count no state over 18 kT from the Fermi level. At 300 and 600 K the gap is too wide for the sums to give them.", "A null Seebeck coefficient at one doping is where the Fermi level would lie over 0.5 eV beyond the gap, which wasn't calculated."]}, "run_times": {"this_property": ["r²SCAN+SOC single point with band energies, 2 runs (7 atoms, 4×4×4 k-mesh): 8 s (bands at 32 k-points) and 8 s (bands at 46 k-points) on 16 vCPUs (AMD EPYC).", "r²SCAN+SOC single point with band energies, 2 runs (7 atoms, 4×4×4 k-mesh): 7 s (bands at 10 k-points) and 25 s (bands at 22 k-points) on 4 vCPUs (Intel Xeon).", "Gaussian-process model of a hybrid's correction to the bands, 3 runs: 1 s each on 4 vCPUs (Intel Xeon), summing to 3 s.", "HSE06+SOC single point with band energies, 2 runs (7 atoms, 50 k-points, light settings): 41 s (bands at 15 k-points) and 55 s (bands at 19 k-points) on 16 vCPUs.", "BoltzTraP2, band interpolation and Boltzmann transport (7 atoms, 3 bands, 76 irreducible k-points): 3 s on 4 vCPUs (Intel Xeon).", "BoltzTraP2, band interpolation and search for valleys (7 atoms, 3 bands, 76 irreducible k-points): 2 s on 4 vCPUs (Intel Xeon).", "Together these used 33 vCPU-minutes."]}}